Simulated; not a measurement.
{"formula": "Fe6OF11", "space_group": "P1", "property": "magnetic ordering temperature, exchange couplings and magnons", "method": {"name": "r²SCAN+U (U = 2.5 eV on Fe) fit to collinear orders' energies, with a classical Monte Carlo", "program": "The DFT code and UppASD 6.0.2", "known_error": "On oxides and fluorides with a U it was mostly too low, and came within a quarter of the measured ordering temperature for 7 of 9 in our first test but only 1 of 11 in a second, where it gave 0.1 to 2 times the measured one, and it was far too high for a ferromagnetic iodide."}, "notes": ["These values belong to the calculated collinear order, which may well not be the real one, and another order would have others.", "The couplings are from the energies of collinear orders, with the relaxed crystal held. 51 runs were made, in cells of up to 36 atoms. The k-meshes have 24 to 48 points.", "The model leaves out anisotropy, which can hold a collinear order against a small gain.", "The Curie–Weiss temperature is much rougher than an ordering temperature, and can have the wrong sign where couplings compete.", "A coupling's neighbours are the number of such pairs that an atom of its first site has, on average.", "With a U the couplings and magnons may still be too strong. Classical spins order too low, which can hide that in the temperature.", "An element's sites are numbered as they come in the structure.", "The remaining notes are on the crystal's structure and ground state.", "In our tests on five chlorides and bromides, the gap in r²SCAN with a U was up to 1.5 eV too narrow. We have tested no fluoride, whose gap may be several eV too narrow.", "r²SCAN+U can choose the wrong magnetic order, or give one to a crystal that really has none."], "caution": "Some of these results are doubtful; see the notes after them.", "values": {"curie_temperature_K": null, "mean_field_temperature_K": null, "curie_weiss_temperature_K": -261, "model_keeps_the_order": false, "magnon_bandwidth_meV": null, "mean_spins_with_what_they_induce_μB": {"Fe1": 5.0, "Fe2": 4.0, "Fe3": 4.0, "Fe4": 4.0, "Fe5": 4.0, "Fe6": 4.0}, "chief_couplings": [{"pair": "Fe1–Fe2", "distance_Å": 3.06, "neighbours": 1, "spins": "parallel", "J_meV": -18.1}, {"pair": "Fe4–Fe6", "distance_Å": 3.26, "neighbours": 1, "spins": "parallel", "J_meV": -0.7}, {"pair": "Fe1–Fe3", "distance_Å": 3.33, "neighbours": 1, "spins": "parallel", "J_meV": -1.3}, {"pair": "Fe1–Fe6", "distance_Å": 3.43, "neighbours": 1, "spins": "opposed", "J_meV": -81.5}, {"pair": "Fe1–Fe6", "distance_Å": 3.67, "neighbours": 1, "spins": "opposed", "J_meV": -3.9}, {"pair": "Fe1–Fe6", "distance_Å": 3.79, "neighbours": 1, "spins": "opposed", "J_meV": -6.4}, {"pair": "Fe1–Fe6", "distance_Å": 3.94, "neighbours": 1, "spins": "opposed", "J_meV": -3.8}, {"pair": "Fe2–Fe6", "distance_Å": 3.47, "neighbours": 1, "spins": "opposed", "J_meV": -5.7}, {"pair": "Fe2–Fe6", "distance_Å": 3.67, "neighbours": 1, "spins": "opposed", "J_meV": -2.2}, {"pair": "Fe2–Fe5", "distance_Å": 3.6, "neighbours": 1, "spins": "opposed", "J_meV": -1.7}, {"pair": "Fe2–Fe5", "distance_Å": 3.7, "neighbours": 1, "spins": "opposed", "J_meV": -2.3}, {"pair": "Fe2–Fe5", "distance_Å": 3.76, "neighbours": 1, "spins": "opposed", "J_meV": -3.5}, {"pair": "Fe2–Fe5", "distance_Å": 3.77, "neighbours": 1, "spins": "opposed", "J_meV": -2.3}, {"pair": "Fe3–Fe4", "distance_Å": 3.63, "neighbours": 1, "spins": "opposed", "J_meV": -2.5}, {"pair": "Fe3–Fe4", "distance_Å": 3.72, "neighbours": 1, "spins": "opposed", "J_meV": -2.8}, {"pair": "Fe3–Fe4", "distance_Å": 3.72, "neighbours": 1, "spins": "opposed", "J_meV": -2.6}, {"pair": "Fe3–Fe4", "distance_Å": 3.75, "neighbours": 1, "spins": "opposed", "J_meV": -1.4}, {"pair": "Fe1–Fe4", "distance_Å": 3.66, "neighbours": 1, "spins": "opposed", "J_meV": -6.8}, {"pair": "Fe1–Fe4", "distance_Å": 3.79, "neighbours": 1, "spins": "opposed", "J_meV": -6.1}, {"pair": "Fe1–Fe5", "distance_Å": 3.66, "neighbours": 1, "spins": "opposed", "J_meV": -4.2}, {"pair": "Fe1–Fe5", "distance_Å": 3.78, "neighbours": 1, "spins": "opposed", "J_meV": -11.0}, {"pair": "Fe3–Fe6", "distance_Å": 3.71, "neighbours": 1, "spins": "opposed", "J_meV": -2.2}, {"pair": "Fe3–Fe6", "distance_Å": 3.71, "neighbours": 1, "spins": "opposed", "J_meV": -0.9}, {"pair": "Fe3–Fe5", "distance_Å": 3.72, "neighbours": 1, "spins": "opposed", "J_meV": -3.0}, {"pair": "Fe3–Fe5", "distance_Å": 3.74, "neighbours": 1, "spins": "opposed", "J_meV": -2.8}, {"pair": "Fe2–Fe4", "distance_Å": 3.74, "neighbours": 1, "spins": "opposed", "J_meV": -2.8}, {"pair": "Fe2–Fe4", "distance_Å": 3.77, "neighbours": 1, "spins": "opposed", "J_meV": -2.9}]}, "structure": {"cell": {"a": 4.712, "b": 5.72, "c": 8.026, "alpha": 88.95, "beta": 89.67, "gamma": 89.43}, "sites": [["Fe", "1a", 0, 0, 0], ["Fe", "1a", 0.0052, 0.3119, 0.6856], ["Fe", "1a", 0.0273, 0.6422, 0.3323], ["Fe", "1a", 0.5164, 0.1481, 0.3422], ["Fe", "1a", 0.5247, 0.8058, 0.6715], ["Fe", "1a", 0.5325, 0.4645, -0.0001], ["O", "1a", 0.8201, 0.2588, 0.9159], ["F", "1a", 0.2117, 0.3413, 0.4432], ["F", "1a", 0.221, 0.6928, 0.0918], ["F", "1a", 0.2261, 0.9948, 0.7866], ["F", "1a", 0.3059, 0.1727, 0.1116], ["F", "1a", 0.3215, 0.8415, 0.4358], ["F", "1a", 0.325, 0.5063, 0.7673], ["F", "1a", 0.7086, 0.4546, 0.2454], ["F", "1a", 0.7248, 0.1053, 0.5706], ["F", "1a", 0.7358, 0.7721, 0.9057], ["F", "1a", 0.8212, 0.9522, 0.227], ["F", "1a", 0.826, 0.6126, 0.5691]], "relaxed_in": "r²SCAN+U (U = 2.5 eV on Fe)", "starting_structure": "a calculated one from the Alexandria database"}, "ground_state": {"method": "r²SCAN+U", "program": "dft", "energy_above_hull_meV_per_atom": 23, "magnetic_order": "ferrimagnetic"}, "notes_on_the_results": {"notes": ["They are fitted to E = −Σ J e·e over pairs of unit vectors, so a positive J favours parallel spins. There are 30 couplings, out to 3.9 Å, which take in those of longer bonds. Of the couplings, 3 are too small to tell from none, and taken as none. The fit misses the energies by 0.23 meV per spin, where those energies span 55 meV per spin.", "All of one atom's couplings add up to: Fe1 +104, Fe2 +5.37, Fe3 +17.1, Fe4 +27.4, Fe5 +30.9, Fe6 +106 meV. In such a sum each counts as positive where it favours this order. In the model, parallel spins lie 55 meV per spin above this order, with the structure held.", "Cooled in UppASD, the model ends in a spiral or canted state, 0.55 meV per spin below this order. That gain is 2.2% of the cooled state's energy. In that state the Fe1–Fe2 pairs at 3.06 Å that are parallel in this order have a mean cosine of −0.26, and the Fe2–Fe6 pairs at 3.47 Å that are opposed in this order have a mean cosine of +0.10.", "In a classical Monte Carlo (UppASD) the cooled state orders at 72 K, against 379 K in mean field. Since that state isn't the collinear order that was calculated, neither of its temperatures is given as a value. In a ferrimagnet the Curie–Weiss temperature describes only the susceptibility far above the transition, and says little about the transition itself.", "With the same couplings, quantum spins that all had one S would have mean-field and Curie–Weiss temperatures (S + 1)/S times as large as these classical ones. But the model's moments differ in size, and if the real spins do too, no such factor holds."]}, "run_times": {"this_property": ["r²SCAN+U single point, 51 runs (spin-polarised): from 17 s (18 atoms, 48 k-points) to 56 s (36 atoms, 24 k-points) on 16 vCPUs (AMD EPYC), summing to 32 min.", "UppASD, classical Heisenberg Monte Carlo temperature scan with the model's ground state (6 spins and 27 couplings per cell, supercells of some thousands of spins): 1.7 min on 16 vCPUs (AMD EPYC).", "Together these used 9.1 vCPU-hours."]}}